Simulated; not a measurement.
{"molecule": "NbF5(NCMe)", "what": "How (acetonitrile)pentafluoroniobium ionises, takes up an electron and breaks into ions, in the gas", "formula": "C2H3F5NNb", "ligands": {"NCMe": "acetonitrile"}, "about": "Each species is calculated as one molecule in vacuum, in its lowest form found. Molecules are chosen to fill series, and some have never been made.", "series": ["The ions of NbF5L (L neutral), in the gas", "Ions by the loss of F from NbF5L (L neutral), in the gas", "Ions by the loss of L from NbF5L (L neutral), in the gas"], "method": {"program": "PySCF 2.15.1, with density fitting. Our own code converges most of its orbitals, by direct minimisation, moves the atoms, and does some of its sums in a faster order.", "structures": "Relaxed in ωB97X-D3(BJ) and def2-TZVP (def2-SVP on C and H past 12 atoms), with core potentials beyond Kr, and with diffuse s and p functions for an anion. Differences of its forces gave the harmonic vibrations. Hirshfeld's charges and spins rest on spherical, spin-restricted Hartree–Fock atoms in their ground configurations, with fractional fillings.", "search": "A neutral's shapes, conformers and spins were searched with the learned potential OrbMol-v2, and then with DFT. Each ion was relaxed in its likely spins, first in def2-SVP, from the neutral's structure, from forms that the potential proposed and, with up to 8 atoms, from stretched and bent ones. It's the lowest form that any start reached, even if its bonds changed. Other isomers weren't searched for, and may lie lower. Anions were also given a start with an acetonitrile bound side-on. For NbF5(NCMe)⁺ and NbF5(NCMe)⁻, a low form with other bonds that the search had passed over was then tried in ωB97M-V. DFT then also relaxed NbF4(NCMe)⁻ from the potential's forms with an acetonitrile split into CH3 and CN on the metal. No neutral had such a start, so an affinity to one of those forms includes the energy of its change of bonds. Whatever its spin, such a further form is given only if, with the shared terms, it's over 0.05 eV below the first in ωB97M-V, and below it in another functional too.", "energies": "Differences of single points on those structures, with all electrons and scalar relativity (X2C), in x2c-TZVPPall with diffuse s, p and d functions (on H, x2c-TZVPall with a diffuse s). Each electronic state is the lowest found in ωB97X-D3(BJ), and the other methods start from it. Open shells are unrestricted, and so is a singlet where that was found to lower it. The main method is ωB97M-V, whose VV10 term is added after convergence, and B2GP-PLYP is a double hybrid. Each species has the spin that is lowest in ωB97M-V, unless all three other functionals put another lower. PBE0, and r²SCAN more so, tend to spread a hole or an extra electron too widely, which makes such ions too stable. An anion counts only if it holds its electron, in ωB97M-V and at its own structure, since the energy of one that doesn't depends on the basis.", "shared_terms": "Every method's value includes the same spin–orbit shift, from two-component X2C with Boettger's screening, in a split-valence basis, with 30% exact and 70% non-collinear Slater exchange, whose spin part is scaled where a transition metal's spin would otherwise change. In tests that scaling itself lowered a state by up to 0.14 eV (2% of an ionisation energy), and which states had it isn't recorded. The shift can also miss much of a degenerate level's lowering, which matters most in small radicals of heavy metals. Adiabatic values and thresholds are for 0 K, with the same unscaled zero-point energies. Vertical ones have none. An affinity is positive where the anion lies below the neutral.", "neutrals_whose_search_was_refined_in_PBE0-D3(BJ)_in_dft": ["NbF5(NCMe)", "NbF5", "MeCN"]}, "checks_against_measurements": ["On 24 measured vertical ionisation energies of transition metals' compounds (d⁰ and d¹⁰ halides and oxides, metallocenes and two carbonyls), ωB97M-V is off by a mean of 0.22 eV (2.3%), which passes the limit of 5% that was set beforehand, as do its trends. It had no case like this one, so this counts as unchecked.", "On 23 measured adiabatic ionisation energies of transition metals' compounds (small oxides, carbonyls, Cp compounds and three monofluorides), ωB97M-V is off by a mean of 0.22 eV (2.9%), which passes the limit of 5% that was set beforehand, as do its trends. It had no case like this one, so this counts as unchecked.", "On 36 measured adiabatic electron affinities of transition metals' compounds (mostly oxides and carbonyls, with only two halides), ωB97M-V is off by a mean of 0.20 eV (9.8%), which passes the limit of 12% that was set beforehand, as do its trends. It had no case like this one, so this counts as unchecked.", "On 14 measured vertical detachment energies (two thirds of them of metal halides' closed-shell anions), ωB97M-V is off by a mean of 0.13 eV (2.7%), but that is too few to judge. It gave no value for 1 more. Its mean signed error is -2.0%, and its largest is 0.22 eV. Its differences between related molecules are 17% off, and 5 of the 5 that are clearly not zero have the right sign. The other methods' mean errors are PBE0-D3(BJ) 11.1% on 14, r²SCAN-D4 15.0% on 14, B2GP-PLYP-D3(BJ) 5.4% on 14, CCSD(T) 1.2% on 14.", "On 16 measured thresholds of dissociative ionisation (of halomethanes, three hydrides and three carbonyls), ωB97M-V is off by a mean of 0.25 eV (2.1%), which passes the limit of 3% that was set beforehand, as do its trends. It had no case like this one, so this counts as unchecked.", "Vertical affinities and the other thresholds have no check of their own."], "check_of_the_search": "120 of these molecules, of up to 25 atoms, were drawn at random and calculated again from other starts, with twice the search. Of 63 main-group ones, 59 kept their ionisation energies and adiabatic affinity within 0.05 eV (about 0.5% of an ionisation energy), and in 1 a value changed by over 0.2 eV or only one search found the ion. Of 57 with a transition metal, 54 kept their ionisation energies and adiabatic affinity within 0.05 eV (about 0.5% of an ionisation energy), and in none a value changed by over 0.2 eV or only one search found the ion.", "check_in_a_second_code": "Psi4 1.11 repeated ωB97M-V's single points for 56 small molecules drawn at random, from its own first guess and with no search for the electronic state. Of 99 adiabatic ionisation energies and affinities, 88 agree within 0.02 eV (about 0.2% of an ionisation energy, or 1% of an affinity), and 9 differ by over 0.1 eV. In 8 of those Psi4's total energies are the higher, as they would be if it stopped in a higher state. The median difference is 0.3 meV. ", "doubts": ["Some of these results are doubtful; see the notes after them."], "ionisation": {"vertical_ionisation_energy": {"eV": {"ωB97M-V": 13.46, "PBE0-D3(BJ)": 12.83, "r²SCAN-D4": 12.19, "B2GP-PLYP-D3(BJ)": 13.9}, "agreement": "They agree on its sign, and span 1.71 eV (13% of ωB97M-V's).", "of_which_eV": {"spin–orbit": 0.0}}, "adiabatic_ionisation_energy": {"the_ion_is": "rearranged", "eV": {"ωB97M-V": 11.66, "PBE0-D3(BJ)": 11.44, "r²SCAN-D4": 11.38, "B2GP-PLYP-D3(BJ)": 11.87}, "agreement": "They agree on its sign, and span 0.49 eV (4% of ωB97M-V's).", "of_which_eV": {"zero-point": 0.0, "spin–orbit": 0.0}}, "the_ion's_relaxation_from_the_neutral's_structure_in_ωB97M-V_eV": -1.81, "the_orbital_that_is_emptied_in_ωB97M-V": {"percent_on": {"F 2p": 66, "N 2p": 17, "C 2p": 13}, "rms_radius_Å": 2.2, "without_that_electron_it_is_a": "doublet"}, "notes": ["NbF5(NCMe)⁺ has 1 stretched or broken Nb–N bond (3.30 Å) and 1 new F–C contact at a bonding distance (1.46 Å).", "A spectrum is unlikely to show the adiabatic value, since that form is so unlike the neutral, and a barrier may lie between them.", "In the search's def2-SVP, the lowest form with the neutral's bonds is a doublet 0.3 eV higher, which may not be a minimum."]}, "attachment": {"vertical_electron_affinity": {"eV": {"ωB97M-V": 0.44, "PBE0-D3(BJ)": 0.58, "r²SCAN-D4": 0.57, "B2GP-PLYP-D3(BJ)": 0.32}, "agreement": "They agree on its sign, and span 0.26 eV (59% of ωB97M-V's).", "of_which_eV": {"spin–orbit": 0.03}}, "adiabatic_electron_affinity": {"the_ion_is": "loosely held pieces", "eV": {"ωB97M-V": 1.61, "PBE0-D3(BJ)": 1.51, "r²SCAN-D4": 1.22, "B2GP-PLYP-D3(BJ)": 1.46}, "agreement": "They agree on its sign, and span 0.39 eV (24% of ωB97M-V's).", "of_which_eV": {"zero-point": 0.08, "spin–orbit": 0.01}}, "anion's_vertical_detachment_energy": {"the_ion_is": "loosely held pieces", "eV": {"ωB97M-V": 3.19, "PBE0-D3(BJ)": 3.07, "r²SCAN-D4": 2.65, "B2GP-PLYP-D3(BJ)": 3.02}, "agreement": "They agree on its sign, and span 0.54 eV (17% of ωB97M-V's).", "of_which_eV": {"spin–orbit": 0.01}}, "the_ion's_relaxation_from_the_neutral's_structure_in_ωB97M-V_eV": -1.12, "the_extra_electron's_orbital_in_the_relaxed_anion_in_ωB97M-V": {"percent_on": {"Nb 4d": 69, "F 2p": 21, "beyond the free atoms' filled and partly filled shells": 10}, "rms_radius_Å": 1.3, "without_that_electron_it_is_a": "singlet"}, "notes": ["NbF5(NCMe)⁻ has 1 stretched or broken Nb–N bond (6.40 Å). Without the long bond, its pieces are NbF5 (Hirshfeld charge -0.90) and C2H3N (Hirshfeld charge -0.10).", "A spectrum is unlikely to show the adiabatic value, since that form is so unlike the neutral, and a barrier may lie between them.", "In the search's def2-SVP, the lowest form with the neutral's bonds is a doublet 0.2 eV higher, which may not be a minimum."]}, "breaking": {"a_threshold_is": "The least energy that an electron has to bring, for two parts at rest in their lowest forms. An ion can appear later than that, since no barrier or rate of breaking is calculated, and attachment happens only at the molecule's resonances, which aren't calculated either. A negative threshold means that the step gives out energy. To break a bond into neutrals or an ion pair, an electron usually has to excite the molecule first, which can take several eV more than the energy given. Only the breaks that are listed were calculated, and another, such as one within a ligand or the loss of H2 or HX, may need less.", "breaks": [{"parts": [{"species": "NbF4(NCMe)", "name": "(acetonitrile)tetrafluoroniobium", "spins": {"NbF4(NCMe)": "doublet", "NbF4(NCMe)⁺": "singlet", "NbF4(NCMe)⁻": "singlet"}, "in_ωB97M-V_eV": {"adiabatic ionisation energy": 6.9, "adiabatic electron affinity, to NbF4(NCMe)⁻ (rearranged)": 2.19}, "notes": ["NbF4(NCMe)⁻ has 1 stretched or broken Nb–N bond (3.43 Å), 1 stretched or broken C–C bond (2.72 Å) and 2 new Nb–C contacts at a bonding distance (2.18, 2.27 Å).", "In ωB97M-V a singlet form of NbF4(NCMe)⁻ with no acetonitrile split lies 0.07 eV higher at 0 K, and gives an affinity of 2.12 eV."]}, {"species": "F", "name": "fluorine atom", "spins": {"F": "doublet", "F⁺": "triplet", "F⁻": "singlet"}, "in_ωB97M-V_eV": {"adiabatic ionisation energy": 17.43, "adiabatic electron affinity": 3.34}}], "thresholds": [{"bond dissociation energy at 0 K": "NbF5(NCMe) → NbF4(NCMe) + F", "eV": {"ωB97M-V": 5.24, "PBE0-D3(BJ)": 5.15, "r²SCAN-D4": 5.5, "B2GP-PLYP-D3(BJ)": 5.34}, "agreement": "They agree on its sign, and span 0.35 eV (7% of ωB97M-V's).", "of_which_eV": {"zero-point": -0.09, "spin–orbit": -0.01}}, {"dissociative ionisation": "e⁻ + NbF5(NCMe) → NbF4(NCMe)⁺ + F + 2 e⁻", "eV": {"ωB97M-V": 12.14, "PBE0-D3(BJ)": 11.96, "r²SCAN-D4": 12.12, "B2GP-PLYP-D3(BJ)": 12.13}, "agreement": "They agree on its sign, and span 0.18 eV (1% of ωB97M-V's).", "of_which_eV": {"zero-point": -0.05, "spin–orbit": 0.0}, "dissociation_energy_of_NbF5(NCMe)⁺_into_these_in_ωB97M-V_eV": 0.48}, {"dissociative ionisation": "e⁻ + NbF5(NCMe) → NbF4(NCMe) + F⁺ + 2 e⁻", "eV": {"ωB97M-V": 22.67, "PBE0-D3(BJ)": 22.58, "r²SCAN-D4": 23.03, "B2GP-PLYP-D3(BJ)": 22.71}, "agreement": "They agree on its sign, and span 0.45 eV (2% of ωB97M-V's).", "of_which_eV": {"zero-point": -0.09, "spin–orbit": 0.0}, "dissociation_energy_of_NbF5(NCMe)⁺_into_these_in_ωB97M-V_eV": 11.01}, {"dissociative attachment": "e⁻ + NbF5(NCMe) → NbF4(NCMe)⁻ (rearranged) + F", "eV": {"ωB97M-V": 3.05, "PBE0-D3(BJ)": 3.11, "r²SCAN-D4": 3.24, "B2GP-PLYP-D3(BJ)": 3.08}, "agreement": "They agree on its sign, and span 0.19 eV (6% of ωB97M-V's).", "of_which_eV": {"zero-point": -0.19, "spin–orbit": 0.0}, "dissociation_energy_of_NbF5(NCMe)⁻_into_these_in_ωB97M-V_eV": 4.67}, {"dissociative attachment": "e⁻ + NbF5(NCMe) → NbF4(NCMe) + F⁻", "eV": {"ωB97M-V": 1.91, "PBE0-D3(BJ)": 1.93, "r²SCAN-D4": 2.22, "B2GP-PLYP-D3(BJ)": 1.98}, "agreement": "They agree on its sign, and span 0.31 eV (16% of ωB97M-V's).", "of_which_eV": {"zero-point": -0.09, "spin–orbit": 0.0}, "dissociation_energy_of_NbF5(NCMe)⁻_into_these_in_ωB97M-V_eV": 3.52}, {"ion pair": "e⁻ + NbF5(NCMe) → NbF4(NCMe)⁺ + F⁻ + e⁻", "eV": {"ωB97M-V": 8.81, "PBE0-D3(BJ)": 8.74, "r²SCAN-D4": 8.83, "B2GP-PLYP-D3(BJ)": 8.78}, "agreement": "They agree on its sign, and span 0.09 eV (1% of ωB97M-V's).", "of_which_eV": {"zero-point": -0.05, "spin–orbit": 0.0}}]}, {"parts": [{"species": "NbF5", "name": "niobium pentafluoride", "spins": {"NbF5": "singlet", "NbF5⁺": "doublet", "NbF5⁻": "doublet"}, "in_ωB97M-V_eV": {"adiabatic ionisation energy": 13.22, "adiabatic electron affinity": 1.96}}, {"species": "MeCN", "name": "acetonitrile", "spins": {"MeCN": "singlet", "MeCN⁺": "doublet"}, "in_ωB97M-V_eV": {"adiabatic ionisation energy": 11.86}, "notes": ["No form of MeCN⁻ was found that holds its electron and lies less than 1 eV above MeCN, in ωB97X-D3(BJ) and without zero-point energy."]}], "thresholds": [{"bond dissociation energy at 0 K": "NbF5(NCMe) → NbF5 + MeCN", "eV": {"ωB97M-V": 0.86, "PBE0-D3(BJ)": 0.82, "r²SCAN-D4": 0.84, "B2GP-PLYP-D3(BJ)": 0.91}, "agreement": "They agree on its sign, and span 0.09 eV (10% of ωB97M-V's).", "of_which_eV": {"zero-point": -0.05, "spin–orbit": 0.0}}, {"dissociative ionisation": "e⁻ + NbF5(NCMe) → NbF5⁺ + MeCN + 2 e⁻", "eV": {"ωB97M-V": 14.08, "PBE0-D3(BJ)": 13.96, "r²SCAN-D4": 14.05, "B2GP-PLYP-D3(BJ)": 14.14}, "agreement": "They agree on its sign, and span 0.18 eV (1% of ωB97M-V's).", "of_which_eV": {"zero-point": -0.07, "spin–orbit": 0.0}, "dissociation_energy_of_NbF5(NCMe)⁺_into_these_in_ωB97M-V_eV": 2.42}, {"dissociative ionisation": "e⁻ + NbF5(NCMe) → NbF5 + MeCN⁺ + 2 e⁻", "eV": {"ωB97M-V": 12.73, "PBE0-D3(BJ)": 12.6, "r²SCAN-D4": 12.52, "B2GP-PLYP-D3(BJ)": 12.97}, "agreement": "They agree on its sign, and span 0.45 eV (4% of ωB97M-V's).", "of_which_eV": {"zero-point": -0.19, "spin–orbit": 0.0}, "dissociation_energy_of_NbF5(NCMe)⁺_into_these_in_ωB97M-V_eV": 1.06}, {"dissociative attachment": "e⁻ + NbF5(NCMe) → NbF5⁻ + MeCN", "eV": {"ωB97M-V": -1.1, "PBE0-D3(BJ)": -0.98, "r²SCAN-D4": -0.69, "B2GP-PLYP-D3(BJ)": -0.95}, "agreement": "They agree on its sign, and span 0.41 eV (37% of ωB97M-V's).", "of_which_eV": {"zero-point": -0.11, "spin–orbit": -0.01}, "dissociation_energy_of_NbF5(NCMe)⁻_into_these_in_ωB97M-V_eV": 0.52}, {"ion pair": "e⁻ + NbF5(NCMe) → NbF5⁻ + MeCN⁺ + e⁻", "eV": {"ωB97M-V": 10.77, "PBE0-D3(BJ)": 10.8, "r²SCAN-D4": 10.98, "B2GP-PLYP-D3(BJ)": 11.12}, "agreement": "They agree on its sign, and span 0.35 eV (3% of ωB97M-V's).", "of_which_eV": {"zero-point": -0.25, "spin–orbit": -0.01}}]}], "notes": ["In ωB97M-V the lowest dissociative ionisation here is e⁻ + NbF5(NCMe) → NbF4(NCMe)⁺ + F + 2 e⁻, at 12.14 eV. It's the lowest in the other methods too.", "In ωB97M-V the lowest dissociative attachment here is e⁻ + NbF5(NCMe) → NbF5⁻ + MeCN, at -1.10 eV. It's the lowest in the other methods too."]}, "structures": [{"species": "NbF5(NCMe)", "spin": "singlet", "in_ωB97X-D3(BJ)": {"parts": [{"part": "Nb", "count": 1, "Hirshfeld_charge_e": 1.04}, {"part": "F", "count": 4, "distances_Å": {"Nb–F": 1.872}, "Hirshfeld_charge_e": -0.27}, {"part": "F", "count": 1, "distances_Å": {"Nb–F": 1.836}, "Hirshfeld_charge_e": -0.22}, {"part": "NCMe", "count": 1, "distances_Å": {"Nb–N": 2.331}, "Hirshfeld_charge_e": 0.25}], "angles_degrees": {"F–Nb–F": [89, 99, 162], "F–Nb–N": [81, 180]}, "zero_point_energy_eV": 1.606, "atoms_Å": "Nb 0.000 0.000 0.000; F 1.827 0.409 0.014; F -0.010 0.185 1.863; F -1.618 -0.932 0.128; F 0.218 -0.707 -1.719; F -0.656 1.654 -0.453; C 1.818 -4.398 1.278; C 1.271 -3.106 0.888; N 0.843 -2.094 0.584; H 1.611 -5.129 0.496; H 2.895 -4.305 1.417; H 1.354 -4.718 2.211"}}, {"species": "NbF5(NCMe)⁺", "spin": "doublet", "⟨S²⟩_in_ωB97M-V": 0.76, "starts_relaxed": {"by the learned potential": 26, "by DFT": 4}, "in_ωB97X-D3(BJ)": {"parts": [{"part": "Nb", "count": 1, "Hirshfeld_charge_e": 1.29, "Hirshfeld_spin": 0.01}, {"part": "F", "count": 4, "distances_Å": {"Nb–F": 1.791}, "Hirshfeld_charge_e": -0.13, "Hirshfeld_spin": 0.0}, {"part": "F", "count": 1, "distances_Å": {"Nb–F": 2.284}, "Hirshfeld_charge_e": -0.03, "Hirshfeld_spin": 0.09}, {"part": "NCMe", "count": 1, "distances_Å": {"Nb–N": 3.3}, "Hirshfeld_charge_e": 0.31, "Hirshfeld_spin": 0.89}], "angles_degrees": {"F–Nb–F": [78, 81, 100, 116, 119, 178], "F–Nb–N": [43, 64, 120, 139]}, "zero_point_energy_eV": 1.606, "atoms_Å": "Nb 0.000 0.000 0.000; F 0.796 1.559 -0.377; F 0.502 -0.193 1.717; F -1.089 -1.954 0.464; F 0.747 -1.044 -1.262; F -1.721 0.446 -0.268; C -1.393 -4.286 1.069; C -0.425 -3.193 0.864; N 0.799 -3.059 0.942; H -2.099 -4.003 1.852; H -1.932 -4.472 0.138; H -0.849 -5.182 1.367"}}, {"species": "NbF5(NCMe)⁻", "spin": "doublet", "⟨S²⟩_in_ωB97M-V": 0.75, "starts_relaxed": {"by the learned potential": 26, "by DFT": 4}, "in_ωB97X-D3(BJ)": {"parts": [{"part": "Nb", "count": 1, "Hirshfeld_charge_e": 0.82, "Hirshfeld_spin": 0.83}, {"part": "F", "count": 1, "distances_Å": {"Nb–F": 1.994}, "Hirshfeld_charge_e": -0.38, "Hirshfeld_spin": 0.05}, {"part": "F", "count": 2, "distances_Å": {"Nb–F": 1.918}, "Hirshfeld_charge_e": -0.32, "Hirshfeld_spin": 0.03}, {"part": "F", "count": 1, "distances_Å": {"Nb–F": 1.974}, "Hirshfeld_charge_e": -0.39, "Hirshfeld_spin": 0.06}, {"part": "F", "count": 1, "distances_Å": {"Nb–F": 1.886}, "Hirshfeld_charge_e": -0.31, "Hirshfeld_spin": 0.0}, {"part": "NCMe", "count": 1, "distances_Å": {"Nb–N": 6.397}, "Hirshfeld_charge_e": -0.1, "Hirshfeld_spin": 0.0}], "angles_degrees": {"F–Nb–F": [89, 90, 91, 105, 127, 128, 179], "F–Nb–N": [55, 60, 126, 144]}, "zero_point_energy_eV": 1.522, "atoms_Å": "Nb 0.000 0.000 0.000; F -1.593 1.150 -0.339; F -0.976 -0.896 1.387; F 1.592 -1.118 0.339; F -0.392 -0.972 -1.605; F 1.064 1.546 0.184; C -3.516 -1.263 -0.615; C -4.871 -1.744 -0.867; N -5.939 -2.125 -1.065; H -3.467 -0.175 -0.665; H -2.825 -1.665 -1.357; H -3.181 -1.570 0.377"}}], "notes_on_the_results": {"doubts": ["The methods disagree on the form of NbF4(NCMe)⁻: another is lower in PBE0-D3(BJ), by up to 0.21 eV.", "ωB97M-V probably spreads the hole over the fluorines too widely. For 112 smaller fluorides where r²SCAN is similarly low, its vertical ionisation energy was a median 0.31 eV (2%) below CCSD(T)'s, and mostly 0.1 to 0.5 eV.", "In B2GP-PLYP-D3(BJ), NbF5(NCMe)⁺ at the neutral's structure slid away from the electronic state that it started in."]}, "run_times": ["ωB97X-D3(BJ) relaxations of a neutral species, with its vibrations, and its single points in four functionals and with spin–orbit coupling, and its ions at that structure, its Hartree–Fock orbitals and its dipole in small fields, in PySCF, 2 runs (11 to 12 atoms): 1,977 to 2,008 s each on 8 vCPUs (AMD EPYC).", "search over the ions' shapes, conformers and spins, with the learned potential OrbMol-v2, 4 runs (6 to 12 atoms): 21 to 60 s each on 4 vCPUs (AMD EPYC, Intel Xeon).", "ωB97X-D3(BJ) relaxations of a cation, with its vibrations, and its single points in four functionals and with spin–orbit coupling, in PySCF, 2 runs (11 to 12 atoms): 546 to 1,980 s each on 8 vCPUs (AMD EPYC).", "ωB97X-D3(BJ) relaxations of an anion, with its vibrations, and its single points in four functionals and with spin–orbit coupling, in PySCF, 4 runs (11 to 12 atoms): 590 to 2,884 s each on 8 vCPUs (AMD EPYC).", "ωB97X-D3(BJ) relaxations of a cation, with a single point in ωB97M-V, in PySCF (12 atoms): 232 s on 8 vCPUs (AMD EPYC).", "ωB97X-D3(BJ) relaxations of an anion, with a single point in ωB97M-V, in PySCF (12 atoms): 174 s on 8 vCPUs (AMD EPYC).", "search over shapes, conformers and spins, with the learned potential OrbMol-v2 (11 atoms): 37 s on 4 vCPUs (AMD EPYC).", "ωB97X-D3(BJ) relaxations of a neutral species, with its vibrations, and its single points in four functionals and with spin–orbit coupling, and its ions at that structure, its Hartree–Fock orbitals and its dipole in small fields, in PySCF, 3 runs (1 to 6 atoms): 14 to 707 s each on 4 vCPUs (AMD EPYC).", "ωB97X-D3(BJ) relaxations of a cation, with its vibrations, and its single points in four functionals and with spin–orbit coupling, in PySCF, 3 runs (1 to 6 atoms): 10 to 1,369 s each on 4 vCPUs (AMD EPYC).", "ωB97X-D3(BJ) relaxations of an anion, with its vibrations, and its single points in four functionals and with spin–orbit coupling, in PySCF, 2 runs (1 to 6 atoms): 13 to 857 s each on 4 vCPUs (AMD EPYC).", "ωB97X-D3(BJ) relaxations of an anion, in PySCF (6 atoms): 135 s on 4 vCPUs (AMD EPYC)."]}